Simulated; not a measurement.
{"formula": "CaB5O8(OH)·H2O", "space_group": "P2_1/c", "property": "point defect", "of": {"defect": "Cl on O's site", "site": ["O", "4e", 0.4733, 0.5855, 0.7393]}, "method": {"name": "HSE06 supercell at one k-point, with the atoms held where r²SCAN+rVV10 left them after a search in PBEsol, and corrected for its size", "program": "VASP 6.6.1, with our DFT code for the band gap and the permittivities, and pydefect 0.10.1 for the correction"}, "notes": ["Only the nearest neighbours are listed, so longer bonds may be left out.", "The remaining notes are on the crystal's structure and ground state.", "The gap in r²SCAN+rVV10 is typically 20 to 30% too narrow, by our tests."], "caution": "Some of these results are doubtful; see the notes after them.", "structure": {"cell": {"a": 6.511, "b": 19.355, "c": 6.513, "beta": 119.4}, "sites": [["Ca", "4e", 0.1813, 0.1933, 0.0414], ["H", "4e", 0.1213, 0.0391, -0.0542], ["H", "4e", 0.1764, 0.5426, 0.093], ["H", "4e", 0.374, 0.0519, 0.1571], ["B", "4e", 0.0872, 0.155, 0.551], ["B", "4e", 0.2222, 0.6841, 0.3487], ["B", "4e", 0.3229, 0.6716, 0.0417], ["B", "4e", 0.3239, 0.0491, 0.6478], ["B", "4e", 0.4866, 0.6599, 0.7685], ["O", "4e", 0.0099, 0.1912, 0.3204], ["O", "4e", 0.0921, 0.6659, 0.8764], ["O", "4e", 0.1082, 0.0813, 0.5249], ["O", "4e", 0.2149, 0.0718, 0.0677], ["O", "4e", 0.2724, 0.6905, 0.5745], ["O", "4e", 0.3, 0.1884, 0.7257], ["O", "4e", 0.3337, 0.5217, 0.1632], ["O", "4e", 0.3902, 0.6721, 0.282], ["O", "4e", 0.4733, 0.5855, 0.7393], ["O", "4e", 0.5023, 0.6781, 0.9968]], "relaxed_in": "r²SCAN+rVV10", "starting_structure": "a measured one from the Crystallography Open Database"}, "values": {"host_band_gap_eV": 7.33, "stable_charges": [1, -1], "transition_levels": [{"charges": "+1/-1", "above_valence_band_eV": 4.64, "below_conduction_band_eV": 2.69}]}, "ground_state": {"method": "r²SCAN+rVV10", "program": "our DFT code", "energy_above_hull_meV_per_atom": 8, "magnetic_order": "none"}, "notes_on_the_results": {"notes": ["Charges from +1 to −1 were calculated, in a supercell of 228 atoms whose images lie 11.2 Å apart. There, at one mean-value k-point, away from Γ, VASP relaxed 14 defect structures with PBEsol, and then, with r²SCAN+rVV10, the best at each charge that the defect held. A relaxation stops, often at its first step in the second functional, once it is predicted to gain under 4 meV more in the first or 8 meV in the second, and that gain is counted. One that runs out of steps may have up to 50 meV left. The size correction (after Kumagai and Oba) uses a static permittivity of 6.0 to 8.0 by axis. Of two sites it is on the one that is lowest at a charge of +1, by 1.91 eV in PBEsol. Its other charges were started only there, and on another site its levels may differ. Of the ten sites that O has, only three were calculated.", "VASP then ran HSE06 on three of the defect's structures and on the perfect cell, with the atoms held. Those are the states that were stable in r²SCAN or might become so, and the hybrid hasn't tested any other charge. The valence-band top is the perfect cell's highest level, moved by r²SCAN's step from its k-point to the true top, and the gap of 7.3 eV is HSE06's by our DFT code.", "As the Fermi level rises through the gap, the defect's charge goes from +1 to −1. (+1/−1) lies 4.64 eV above the valence-band top and 2.69 eV below the conduction-band bottom. It takes more than one electron at once (negative U), and there the charge 0 lies 1.24 eV higher.", "Counting from the valence-band top, the study from r²SCAN+rVV10's energies, in the same gap, has (+1/−1) at 4.55 eV.", "At a charge of +1, it has 1 B at 1.82 Å, where O had 2 B at 1.35 to 1.45 Å (of which 1 B is now 2.54 Å away), and lies 0.7 Å off the site, and 2 H atoms have moved 1.6 to 1.7 Å off their sites. At a charge of −1, it has 1 B at 2.03 Å, where O had 2 B at 1.35 to 1.45 Å (of which 1 B is now 2.60 Å away), and lies 0.9 Å off the site, and one H atom has moved 1.8 Å towards the defect's site.", "It didn't settle on every site, so a lower one may have been missed.", "HSE06 often makes so wide a gap too narrow, by a few tenths of an eV or, in the widest, by over 2 eV, so levels may lie further from one edge or both than is given, and one just inside the true gap may be missed."], "on_the_method": {"known_error": "Twenty donors' levels were 0.13 eV from measured ones on average, but the eight deeper than 0.1 eV were 0.3 off and the worst 1.2."}}, "run_times": {"this_property": ["Our DFT code, r²SCAN single point, 2 runs (76 atoms): 13 s (12 k-points) and 36 s (72 k-points) on 16 vCPUs (AMD EPYC).", "Our DFT code, r²SCAN single point with band energies, 4 runs (76 atoms): from 15 s (12 k-points, bands at 10 k-points) to 41 s (12 k-points, bands at 54 k-points) on 16 vCPUs (AMD EPYC), summing to 97 s.", "Our DFT code, HSE06 single point with band energies (76 atoms, 9 k-points, bands at 1 k-point): 2.4 min on 32 vCPUs (AMD EPYC).", "Our DFT code, r²SCAN DFPT Γ-point phonons, permittivity and Born charges with their ground state (76 atoms, 12 k-points, further k-points of its own for the field's response): 4.3 min on 16 vCPUs (AMD EPYC).", "pydefect, finite-size charge corrections, 18 runs: 2 to 4 s each on 4 vCPUs, summing to 52 s.", "Its runs, timed or not, include those on the perfect crystal, and the semilocal search for the defect's structures."]}}